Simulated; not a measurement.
{"property": "capture of carriers at a defect's level", "host": "Hf₀.₅Zr₀.₅O₂ in hafnia's polar orthorhombic form, with Hf and Zr in alternate (001) planes", "formula": "HfZrO4", "space_group": "Pc", "defect": "N on a site of O next to a vacancy of O", "symbol": "N_O–v_O", "level": "(+3/+2)", "lies_on": "site 3 of O's 4 kinds (2 Hf and 2 Zr at a mean 2.19 Å in the crystal) and site 4 of O's 4 kinds (2 Hf and 2 Zr at a mean 2.19 Å in the crystal)", "method": "Every value is calculated by DFT, and not measured, in our plane-wave PAW DFT code. Each is under its method's name: the screened hybrid HSE06; DD-r²SCAN, which is r²SCAN with a share of 1/ε∞ = 0.205 of unscreened exact exchange; the middle-range hybrid HISS; or plain r²SCAN, whose gap is too narrow. The cell has 144 sites, on r²SCAN's lattice, with one mean-value k-point and smooth cutoffs centred on 510 eV (HSE06 and HISS) and 540 eV (DD-r²SCAN and r²SCAN). Each charge's start came from a search of many sites, shapes and spins in r²SCAN and HSE06, on an earlier build. HSE06 relaxed those starts. To find two states that a downhill path joins, one charge's structure is then given the other charge and relaxed. Each method relaxed both states at those spins, and followed each along the line through the minima, with closed shells kept unpolarised. Lower electronic states were searched for at both minima's structures, and not at the other points. The points take a looser SCF tolerance than the default, which moved a test's energy by under 0.2 meV. Where the carrier leaves its orbital on the defect, the difference of the two curves is extended as a straight line. Levels have Kumagai and Oba's correction (Phys. Rev. B 89, 195205), and count from that method's own band edges. The ions beyond the cell are added, as a second vibration that a point charge displaces, to the relaxation energies, Huang–Rhys factors, light, barriers and cross-sections. Cross-sections follow Alkauskas, Yan and Van de Walle (Phys. Rev. B 90, 075202), on each method's anharmonic curves. All take HSE06's electron–phonon coupling with the bands within 26 meV of the edge, uncorrected for the cell's charge, and a point charge's Sommerfeld factor at HSE06's harmonic mean mass. That analysis is by our own code. There is no spin–orbit coupling, dispersion term, vibrational entropy or narrowing of the gap by vibrations.", "lab_check": {"result": "This kind missed most of the marks that were set before it was compared with measurements. Only its levels passed. The figures are HSE06's, mostly for Si, Ge and GaN, and no gate oxide or silicon nitride was checked.", "levels": "Passed in HSE06 and DD-r²SCAN, and missed in the other two. 55 of 57 were found, and missed by 0.13 eV on average (10% of the gap), and by up to 0.67. DD-r²SCAN's missed by 0.13, HISS's by 0.18 and r²SCAN's by 0.28. Differences within a host missed by 0.14 eV, which is 90% of their mean size, though those over 0.2 eV had the right sign in 93% of pairs. The only three in oxides (Ga₂O₃ and ZnO) were all about 0.4 eV too shallow (34 to 71% of their depth). HSE06's gaps of GaN and AlN are 8% too narrow, and the other hybrids' 5 to 16% too wide. Oxides' gaps may be further off.", "relaxation_energies": "Missed. 20 were too large by 0.17 eV on average (53% of the measured mean), as an offset and not a factor, and the other hybrids' were larger still. In GaN about 0.07 eV of that comes from how the measured ones are defined. Changes within a host were good to 28%, and those over 0.1 eV had the right sign in 96% of pairs. Ten phonon energies were 37% too low, largely as they leave out the ions beyond the cell.", "light": "Missed. All 16 energies were too low, by 0.45 eV on average (17%; DD-r²SCAN's missed by 12% and HISS's by 11%) and by up to 1.3 in ZnO, though changes over 0.2 eV within a host all had the right sign. Ten widths in GaN were within 11% on average, but their order was unreliable.", "cross_sections": "Missed badly. 30 of 44 got a value. The 16 that release under three times their relaxation energy were off by a median factor of 10, and by up to 10⁵. The other 14 were off by a median factor of about 6,000, and by up to 10¹⁰ or more, nearly all too low, as were all 7 at attractive centres.", "barriers": "Missed. The cross-sections' own had a value for only 11, which missed by 0.02 eV on average, or as much as their size. Of the 16 classical barriers on the curves, 8 were under 0.1 eV, and the rest were 0.12 to 2.3 eV. So a high barrier or a small cross-section here doesn't show that the real capture is slow."}, "known_error": "A random sample, of 69 levels of 25 defects, was repeated in HSE06 in a cell about twice as large, at one k-point. In gaps over 2 eV the levels moved by 0.3% of the gap on average, the relaxation energies by 1.5% of their mean and the barriers by 5% of theirs. In narrower gaps those were 1.3%, 7% and 27%, the last mostly in a few cases. Cross-sections typically moved under twofold, but at worst by over 10⁵ (in Ge). By the later, fuller set of those repeats, about one in nine distances between the minima, and one in seven Huang–Rhys factors, moved by 10% or more. Searching 26 crossings in all coordinates changed their barriers by about 20% of their mean, and lowered 5 by over 0.1 eV. In a small cell, VASP's HSE06 repeated 172 sums of the two relaxation energies to 0.3% of their mean in the wider gaps, and to 0.5% in the narrower. In one more it ended in another electronic state, and was 55% higher. A barrier that rests on an extended curve is rough. Searching 61 defects again, with three times the random moves, found a lower state at 7 of their 183 stable charges (4%).", "definitions": "Q is the mass-weighted distance along the straight line from the higher charge's minimum (x = 0) to the lower's (x = 1). A charge's relaxation energy is its energy at the other's structure above its own minimum. Its phonon energy is from the cell's curvature along Q about that minimum, and its Huang–Rhys factor counts the phonons in its relaxation. A barrier on the curves is the least classical energy at which the two states meet, with the carrier at its band's edge. Tunnelling or a crossing off the line can make a real activation energy far lower, and a repulsive centre's field adds to it. Marcus's is (released − λ)²/4λ, for the mean relaxation energy λ, where the two are within twofold. A capture is inverted if it releases more than the final charge's relaxation energy. Light's energies are vertical ones, between the level and that band's edge. They're given where they lie in the gap and both charges keep the carrier on the defect, and don't show that it glows. A width is at half height, for a Gaussian. It takes one vibration along the line for all those in the cell, and so is narrower than they would give wherever soft and stiff ones both take part. A cross-section is for direct capture by many phonons alone, into one final structure, and is the coefficient over √(3kT/m), with the density-of-states mass. It leaves out capture through excited or hydrogen-like states, other vibrations, Auger capture and light, so a real one can be far larger. The carrier is taken to be in its band, though many oxides trap holes by themselves. A host's atom between the sites, with an empty site beside it, has sometimes just swung aside by about 1 Å, with its bonds whole. A small v is a vacancy.", "notes_with_values_in_HSE06_unless_they_name_another_method": ["In this host HSE06 traps a hole with no defect, about 0.35 eV from its band's edge. So a defect binds one only by as much as its level is deeper than that.", "Some of these results are doubtful; see the notes after them."], "band_gap_eV": {"HSE06": 5.62, "DD-r²SCAN": 6.33, "HISS": 6.49, "r²SCAN": 4.47}, "level_above_valence_band_eV": {"HSE06": 1.67, "DD-r²SCAN": 1.8, "HISS": 2.11, "r²SCAN": 0.7}, "distance_between_the_minima_u½Å": {"HSE06": 5.07, "DD-r²SCAN": 5.05, "HISS": 5.12, "r²SCAN": 4.97}, "longest_move_of_an_atom_Å": {"HSE06": 0.53, "DD-r²SCAN": 0.53, "HISS": 0.56, "r²SCAN": 0.53}, "part_of_each_relaxation_energy_from_ions_beyond_the_cell_eV": 0.29, "states": [{"charge": 3, "net_spin_μB": 0, "structure_in_HSE06": "One N lies 0.78 Å from a 4-fold site of O, with 1 O at 1.54 Å, 2 Hf at 2.12 to 2.25 Å and 2 Zr at 2.41 to 2.87 Å. A 4-fold site of O is empty, 1.96 Å from the N. Of the host's other atoms, these have drawn together: Hf–O from 3.28 to 2.45 Å and Zr–O from 3.23 to 2.53 Å.", "relaxation_energy_eV": {"HSE06": 2.23, "DD-r²SCAN": 2.22, "HISS": 2.55, "r²SCAN": 1.59}, "phonon_energy_meV": {"HSE06": 53, "DD-r²SCAN": 52, "HISS": 57, "r²SCAN": 47}, "Huang_Rhys_factor": {"HSE06": 40.0, "DD-r²SCAN": 41.0, "HISS": 43.0, "r²SCAN": 31.0}}, {"charge": 2, "net_spin_μB": 1, "structure_in_HSE06": "One N lies 0.51 Å from a 4-fold site of O, with 2 Hf at 2.14 to 2.18 Å, 2 Zr at 2.38 to 2.64 Å and 4 O at 2.49 to 2.75 Å. A 4-fold site of O is empty, 2.03 Å from the N. Of the host's other atoms, these have drawn together: Zr–O from 3.23 to 2.48 Å.", "relaxation_is_a_rough_one_from_an_extended_curve_in": "r²SCAN", "relaxation_energy_eV": {"HSE06": 3.56, "DD-r²SCAN": 3.86, "HISS": 3.91, "r²SCAN": 3.74}, "phonon_energy_meV": {"HSE06": 33, "DD-r²SCAN": 34, "HISS": 35, "r²SCAN": 32}, "Huang_Rhys_factor": {"HSE06": 100.0, "DD-r²SCAN": 110.0, "HISS": 110.0, "r²SCAN": 110.0}}], "electron_capture": {"reaction": "N_O–v_O(+3) + e⁻ → N_O–v_O(+2)", "centre": "attractive", "energy_released_eV": {"HSE06": 3.95, "DD-r²SCAN": 4.53, "HISS": 4.38, "r²SCAN": 3.77}, "barrier_rests_on_an_extended_curve_in": "HSE06, DD-r²SCAN, HISS and r²SCAN", "barrier_on_the_curves_eV": {"HSE06": 0.0, "DD-r²SCAN": 0.01, "HISS": 0.0, "r²SCAN": 0.0}, "Marcus's_barrier_eV": {"HSE06": 0.1, "DD-r²SCAN": 0.18, "HISS": 0.1}, "emitted_light_eV": {"HSE06": 0.39, "DD-r²SCAN": 0.67, "HISS": 0.47}, "doubts_on_the_cross_section": "A value over 2.4e-14 cm² passes what s-wave scattering allows at 300 K, so it only shows that the capture is very fast.", "direct_multiphonon_cross_section_at_300_K_cm²": {"HSE06": 7.3e-14, "DD-r²SCAN": 5.8e-14, "HISS": 6.7e-14, "r²SCAN": 7.4e-14}, "its_range_among_the_hybrids_in_decades": 0.1, "in_HSE06": {"coupling_eV_per_u½Å": 0.0081, "coupling_taken_at": "N_O–v_O(+2)", "Sommerfeld_factor_at_300_K": 28.0, "coefficient_at_300_K_cm³_per_s": 6.4e-07, "cross_section_cm²": {"150 K": 1.6e-13, "450 K": 4.3e-14}, "its_activation_energy_near_300_K_eV": -0.03}}, "hole_capture": {"reaction": "N_O–v_O(+2) + h⁺ → N_O–v_O(+3)", "centre": "repulsive", "energy_released_eV": {"HSE06": 1.67, "DD-r²SCAN": 1.8, "HISS": 2.11, "r²SCAN": 0.7}, "barrier_on_the_curves_eV": {"DD-r²SCAN": 0.07, "HISS": 0.07}, "Marcus's_barrier_eV": {"HSE06": 0.13, "DD-r²SCAN": 0.13, "HISS": 0.1}, "absorbed_light_that_frees_the_carrier_eV": {"HSE06": 5.23, "DD-r²SCAN": 5.66, "HISS": 6.02}, "no_cross_section": "No usable electron–phonon coupling was obtained."}, "agreement_between_methods": {"the_level_lies": {"in the gap's lower half": "HSE06, DD-r²SCAN, HISS and r²SCAN"}, "the_lower_barrier_on_the_curves_is": {"the electron's": "HSE06, DD-r²SCAN, HISS and r²SCAN"}, "the_electron's_capture_is": {"inverted": "HSE06, DD-r²SCAN, HISS and r²SCAN"}, "the_hole's_capture_is": {"not inverted": "HSE06, DD-r²SCAN, HISS and r²SCAN"}, "range_of_λ_among_the_hybrids_as_percent_of_its_mean": 11}, "atoms_in_HSE06": {"orbital_that_takes_the_carrier": "By Löwdin's projections at x = 0.4 and one k-point, which can make like atoms differ, it has 53% on N1 (mostly p) and 26% on O1 (mostly p), and 2% on the half of the atoms that is furthest from the defect.", "bonds_and_near_distances_that_change_most_Å_from_+3_to_+2": ["O1–N1 1.536 → 2.492", "Zr4–N1 2.870 → 2.384", "O1–Hf3 2.557 → 2.074", "Hf1–O10 2.452 → 2.759", "Zr1–N1 2.415 → 2.643", "Hf2–Hf1 4.093 → 3.941", "Hf3–O11 2.119 → 2.264", "Zr2–Hf2 4.238 → 4.187", "Hf2–Zr3 3.903 → 3.950"], "shortest_distances_between_a_vacancy's_neighbours_Å": ["Zr–Hf 3.71 → 3.72 (3.48 in the perfect crystal)", "Hf–Zr 3.85 → 3.81 (3.42 in the perfect crystal)", "Hf–Zr 3.90 → 3.95 (3.48 in the perfect crystal)", "Hf–Hf 4.09 → 3.94 (3.53 in the perfect crystal)", "Zr–Zr 4.03 → 4.03 (3.54 in the perfect crystal)", "Zr–Hf 4.24 → 4.19 (3.91 in the perfect crystal)"], "columns": "atom | place at x = 0, in Å from the defect's middle | move to x = 1, in Å | moments at x = 0 and 1, in μB | Bader charges likewise", "nearest_atoms": ["N1 | -0.01 0.22 -0.95 | -0.22 -0.47 -0.10 | 0.00 0.70 | -1.06 -1.35", "O1 | 0.39 1.71 -0.98 | 0.03 0.45 -0.09 | 0.00 0.08 | -0.98 -1.34", "Hf1 | -1.58 1.35 -0.10 | 0.18 -0.04 -0.10 | 0.00 0.02 | 2.71 2.72", "Hf2 | 1.56 -1.26 -0.33 | -0.03 -0.06 0.01 | 0.00 0.02 | 2.71 2.71", "O2 | -0.18 -0.14 3.27 | 0.01 0.00 0.01 | 0.00 0.00 | -1.41 -1.41", "Zr1 | 1.11 1.13 -2.90 | -0.03 0.09 0.08 | 0.00 0.02 | 2.71 2.73", "O3 | -0.58 2.08 1.56 | 0.01 -0.03 -0.01 | 0.00 0.00 | -1.38 -1.39", "Zr2 | -1.67 -1.37 2.41 | 0.01 0.02 -0.03 | 0.00 0.00 | 2.73 2.72", "O4 | -2.53 -0.01 1.06 | 0.07 0.04 -0.04 | 0.00 0.01 | -1.39 -1.39", "Zr3 | 1.25 1.41 2.50 | 0.02 0.01 0.01 | 0.00 0.00 | 2.74 2.73", "O5 | 2.56 0.18 0.97 | -0.02 -0.02 0.01 | 0.00 0.00 | -1.40 -1.41", "O6 | 2.52 0.13 -1.63 | -0.09 0.00 0.04 | 0.00 0.02 | -1.38 -1.38", "O7 | -0.66 -2.80 1.42 | -0.01 -0.01 0.01 | 0.00 0.00 | -1.37 -1.37", "Zr4 | -1.63 -1.25 -2.81 | 0.06 0.05 0.03 | 0.00 0.02 | 2.73 2.72", "O8 | 0.43 -2.74 -1.13 | 0.08 -0.18 0.09 | 0.00 0.02 | -1.38 -1.37", "O9 | -2.16 -2.21 -1.04 | 0.02 -0.02 0.01 | 0.00 0.04 | -1.36 -1.35", "Hf3 | 1.45 3.93 -0.28 | -0.08 -0.08 -0.06 | 0.00 0.01 | 2.78 2.79", "O10 | -3.16 2.63 1.27 | -0.05 0.07 0.08 | 0.00 0.00 | -1.40 -1.39", "O11 | 2.62 5.21 0.93 | 0.01 0.01 0.02 | 0.00 0.00 | -1.36 -1.38"]}, "curves_in_HSE06": {"columns": "x | Q in u½Å | the cell's energy in eV above its own minimum, of N_O–v_O(+3) | of N_O–v_O(+2). Brackets mark a point that the curve leaves out, as one charge's electrons are changing their state there or before it, and a dash one that wasn't obtained.", "points": ["-0.40 | -2.05 | 2.679 | (6.014)", "-0.32 | -1.65 | 1.461 | (4.789)", "-0.23 | -1.18 | 0.629 | (3.947)", "-0.17 | -0.86 | 0.297 | (3.605)", "0.00 | 0.00 | 0.000 | (3.276)", "0.20 | 1.01 | 0.226 | 2.314", "0.40 | 2.03 | 0.681 | 1.208", "0.60 | 3.04 | 1.168 | 0.510", "0.80 | 4.06 | 1.591 | 0.127", "1.00 | 5.07 | 1.947 | 0.000", "1.21 | 6.14 | 2.348 | 0.155", "1.41 | 7.15 | 2.898 | 0.633", "1.59 | 8.07 | 3.695 | 1.435", "1.77 | 8.97 | 4.857 | 2.637"]}, "host_crystal": {"primitive_cell_Å": ["0.0000 5.0511 0.0000", "-0.0077 0.0000 5.0781", "5.2654 0.0000 -0.0080"], "supercell_matrix": [[-2, 1, -1], [1, -2, -1], [-1, -2, 1]], "nearest_image_Å": 12.5, "means_over_directions_in_r²SCAN": {"optical_permittivity": 4.88, "static_permittivity": 23.6, "mean_longitudinal_optical_phonon_meV": 83}, "masses_of_one_band_and_valley_in_HSE06": {"electron": {"density_of_states": 1.8, "harmonic_mean": 1.8}, "hole": {"density_of_states": 2.5, "harmonic_mean": 1.7}}}, "notes_on_the_results": {"notes_with_values_in_HSE06_unless_they_name_another_method": ["This N_O–v_O(+3) lies 0.67 eV above the lowest that was found at that charge, which lies on site 1 of O's 4 kinds (1 Hf and 2 Zr at a mean 2.11 Å in the crystal) and site 2 of O's 4 kinds (2 Hf and 1 Zr at a mean 2.11 Å in the crystal). The level between the two charges' lowest states, which needs a change of site, is at 2.34 eV from the valence band's edge.", "At the other charge's structure N_O–v_O(+3) has a lower electronic state than the one whose values are given: by 0.12 eV in HSE06 (net spin 0 μB), 0.26 eV in DD-r²SCAN (net spin 2 μB), 0.29 eV in HISS (net spin 2 μB) and 0.21 eV in r²SCAN (net spin 2 μB).", "N_O–v_O(+2) is never the lowest charge (a negative U), by at least 0.46 eV: +3 and +1 are equal at 1.88 eV from the valence band's edge, though their lowest states and its own aren't all on one kind of site.", "In HSE06, DD-r²SCAN and HISS the carrier changes its orbital on the defect between the minima. The curves keep to one orbital, so barriers beyond that change are less sure."]}, "run_times": ["HSE06 relaxation and search for lower electronic states in our DFT code, 4 runs (143 atoms): 29 to 45 s each on one H100.", "HSE06 in our DFT code: both charges' relaxations, the points of both curves, and the searches for lower electronic states (143 atoms): 278 s on one H100.", "HSE06 relaxation of the perfect supercell, and band edges in the primitive cell, in our DFT code (144 atoms): 24 s on one H200.", "HSE06 electron–phonon couplings with the band edges in our DFT code (143 atoms): 163 s on one H100.", "DD-r²SCAN in our DFT code: both charges' relaxations, the points of both curves, and the searches for lower electronic states (143 atoms): 462 s on one H100.", "DD-r²SCAN relaxation of the perfect supercell, and band edges in the primitive cell, in our DFT code (144 atoms): 24 s on one H200.", "HISS in our DFT code: both charges' relaxations, the points of both curves, and the searches for lower electronic states (143 atoms): 380 s on one H100.", "HISS relaxation of the perfect supercell, and band edges in the primitive cell, in our DFT code (144 atoms): 34 s on one H200.", "r²SCAN in our DFT code: both charges' relaxations, the points of both curves, and the searches for lower electronic states (143 atoms): 1,154 s on 32 vCPUs (AMD EPYC 9755).", "r²SCAN relaxation of the perfect supercell, and band edges in the primitive cell, in our DFT code (144 atoms): 17 s on 32 vCPUs (AMD EPYC)."]}